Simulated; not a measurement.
{"formula": "NaCaPuBr6", "space_group": "P-31c", "property": "refractive index and optical absorption", "method": {"name": "r²SCAN+rVV10 by independent particles, moved to HSE06's gap, without excitons, local fields, phonons or spin–orbit coupling", "program": "dft", "known_error": "We have no test on magnets, and in our tests on 54 other crystals with direct gaps over 1.2 eV, it missed the refractive index measured below the gap by 3% on average."}, "notes": ["Spin–orbit coupling, which is left out, splits a partly filled f shell, and may change the gap and this spectrum markedly.", "The onsets share the error of HSE06's gap. We have no test on such magnets, and in our tests on four magnetic dioxides of actinides HSE06 missed the measured gap by 0.3 eV on average.", "The remaining notes are on the crystal's structure and ground state.", "A partly filled 5f shell has several states in r²SCAN, and a calculation can end in one that is up to 0.1 eV per atom above the lowest, with another gap and another ranking of the magnetic orders.", "r²SCAN puts the filled 5f levels of plutonium too high and the empty ones too low, so the real gap may be much wider than r²SCAN's, as it was by 1.5 to 2 eV in our tests of three dioxides.", "With spin–orbit coupling a gap in r²SCAN+rVV10 is usually too narrow, so it needn't be nearer the real one than the gap without.", "r²SCAN+rVV10 can choose the wrong magnetic order, or give one to a crystal that really has none."], "caution": "Some of these results are doubtful; see the notes after them.", "values": {"refractive_index_at_long_wavelengths": 1.73, "electronic_permittivity": 2.98, "refractive_index_at_589_nm": 1.75, "refractive_index_at_589_nm_by_polarisation": {"across c": 1.76, "along c": 1.73}, "birefringence_at_long_wavelengths": 0.027, "birefringence_at_589_nm": 0.03, "abbe_number": 42, "onset_of_direct_absorption_at_1_per_μm_eV": 5.21, "onset_above_band_gap_eV": 1.74, "onset_of_direct_absorption_at_10_per_μm_eV": 5.83, "direct_absorption_at_589_nm_per_μm": 0, "efficiency_of_an_ideal_solar_cell_0.5_μm_thick_by_direct_absorption_percent": 0.2}, "structure": {"cell": {"a": 7.295, "c": 12.773}, "sites": [["Na", "2b", 0, 0, 0], ["Ca", "2c", "1/3", "2/3", 0.25], ["Pu", "2d", "2/3", "1/3", 0.25], ["Br", "12i", 0.0004, 0.3449, 0.6248]], "relaxed_in": "r²SCAN+rVV10", "starting_structure": "a calculated one from the Alexandria database"}, "ground_state": {"method": "r²SCAN+rVV10", "program": "dft", "energy_above_hull_meV_per_atom": 21, "magnetic_order": "ferromagnetic", "kind_of_order_is_decided_in_this_method": false}, "notes_on_the_results": {"notes": ["Every transition is moved up by 2.39 eV, which makes the least direct gap 3.50 eV, as in HSE06. The band gap in HSE06 is 3.46 eV, and without phonons nothing is absorbed between the two.", "The transition across r²SCAN+rVV10's least direct gap, at M, is forbidden or nearly so: its Kane energy 2|p|²/m is under 0.01 eV. No transition at that point up to 3.0 eV higher has a mean Kane energy of 1 eV.", "Direct absorption that is under 1 per μm, but can still matter in a thick piece, begins at the least direct gap of 3.50 eV.", "Some polarisation reaches 1 per μm at 3.78 eV, but from 3.79 to 5.19 eV none does, and only at 5.24 eV do they all. By axis, it is first reached at 5.20 eV across c and 5.22 eV along c. In between, the strongest absorption falls back to 0.00 per μm, at 4.63 eV.", "Up to 10 eV, the mean ε₂, smoothed by 0.1 eV, has peaks of 1.1 at 6.1 eV, 1.1 at 6.6 eV and 3.6 at 8.8 eV.", "The shift exceeds the gap that it corrects, so the strength of the absorption near the edge is uncertain. Where that absorption is strong, the index is uncertain too, even at long wavelengths. In a magnet one shift for all transitions is crude, and those within an ion's own shell, which colour many such crystals, are missing. Its magnetic order, with its orbitals, has less symmetry than the given structure, and so adds to any difference between polarisations. Domains, or warmth, would average that part out. With Pu, spin–orbit coupling could lower the edge by anything from almost nothing to about 1.2 eV, and no value from this spectrum is corrected for that. If p, d or f levels of Pu form a band edge, spin–orbit coupling mixes them, which can brighten a weak or forbidden transition, though not one that parity forbids, and can shrink the spread between polarisations. r²SCAN+rVV10 misplaces the f levels of Pu, so the transitions from or to them are unreliable.", "The order of its spins splits polarisations that the given structure makes alike, so the spread of the onsets is unsure, and the birefringence may owe something to that order.", "A weaker band lies below the main absorption, and the onset at 1 per μm may be either's.", "The remaining notes are on the crystal's structure and ground state.", "The ground state's moments on plutonium are the spins alone, without the orbital moments that spin–orbit coupling brings. The real moments on plutonium, and their order, may be quite different, or they may vanish.", "The magnetic order is undecided, since the lowest states are too close to rank with confidence. The spins lie 7.3 Å or more apart and hardly couple, so they would be paramagnetic at all but the lowest temperatures.", "A distortion to a lower symmetry strains the crystal by up to 0.5%, which is averaged out in the structure that is given."]}, "run_times": {"this_property": ["HSE06 single point with band energies, 2 runs (18 atoms, 18 k-points, bands at 4 k-points, spin-polarised): 5.8 to 14 min each on 32 vCPUs (Intel Xeon).", "PBEsol+U single point, 2 runs (18 atoms, 4 k-points, spin-polarised): 20 to 52 s each on 4 vCPUs (Intel Xeon).", "PBEsol+U search for the lowest filling of the orbitals (18 atoms, 4 k-points, spin-polarised, light settings): 4.5 min on 4 vCPUs (Intel Xeon).", "r²SCAN+rVV10 single point with independent-particle optics, 2 runs (18 atoms, 60 k-points, spin-polarised): 3.3 min (1 k-point for the optics, 64 empty bands) and 21 min (136 empty bands, k·p interpolation between the k-points) on 16 vCPUs (Intel Xeon).", "Together these used 18 vCPU-hours."]}}